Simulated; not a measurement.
{"subject": "Diffusion of one N adatom on bare CoSi₂(111), ending in a Si–Co–Si trilayer", "series": ["Adatoms on bare CoSi₂(111), ending in a Si–Co–Si trilayer, in which the adatom changes", "N adatoms on bare faces of compounds and semiconductors, in which the substrate changes"], "substrate": "The cell has Co₂₇Si₅₄ and one adatom, in 11.26 × 11.26 Å at 120°, and is 23.1 Å high. The slab was cut from the bulk crystal, with 3 Si–Co–Si trilayers. The lowest is held at the bulk's places. Its lattice constants are r²SCAN+rVV10's. The clean slab was relaxed in each semilocal method, also from one random shake, which found nothing lower by over 0.02 eV.", "method": {"r²SCAN+rVV10": "Plane-wave PAW in the DFT code, with a cutoff of 510 eV (the middle of a smooth one), 3 × 3 k-points centred on Γ, Gaussian smearing of 0.15 eV extrapolated to zero, and a dipole correction. Sites and saddles were run without spin, unless a test of each found a lower magnetic state. Each site and saddle is converged to 0.03 eV/Å on DFT's own forces, and each saddle's DFT curvature along its path is negative or nearly zero, unless a doubt says otherwise. Forces had an SCF tolerance of 1e-6 eV an atom, which is looser than the default. Each energy had the default, and the program's search for lower electronic states.", "rev-vdW-DF2": "Converged in the same way in the same cell, with a cutoff of 510 eV. Its points began at r²SCAN+rVV10's, and it had no search of its own for other sites or paths.", "RPBE": "Converged in the same way in the same cell, with a cutoff of 510 eV. Its points began at r²SCAN+rVV10's, and it had no search of its own for other sites or paths.", "search": "The learned potential PET-OMat-S v1.0.0 and then PET-OMAD-S v1.0.0, corrected to this case's 50 r²SCAN+rVV10 points, proposed the structures. From 7 unlike places it found 6 sites and traced 21 paths between sites. Exchange with the surface's atoms isn't covered. Every energy here is DFT's, but which sites a saddle joins, and the stability of each point in other directions, rest on that corrected potential.", "left_out": "The energies have no zero-point or thermal part, and no spin–orbit coupling. The cell is neutral, and the surface has no defects but those named."}, "known_errors": ["Against 87 measured barriers on flat faces, mostly of metals, r²SCAN+rVV10's median error is 26% (0.08 eV), more often too high than too low, which misses our mark of 20%. Between cases that share an adatom or a substrate and differ by over 0.1 eV, it has the right order in 169 of 186 pairs, with a mean error of 47% of the mean difference. The measurements have errors too, and those of different laboratories sometimes differ severalfold. Only 9 of them aren't on metals (Ge(001), Si(001), TiO2(110), graphene), and there the median error is 31% (0.09 eV), or 26% in PBEsol.", "Against 26 measured adsorption energies of metal atoms, nearly all on metals, r²SCAN+rVV10's median error is 26% (0.53 eV; always guessing the measured median gives 15%), and it binds too strongly in 21. That misses our mark of 10%.", "A harder search from other starts, begun on another potential, was made for 19 random cases of this sort (4 slower ones, on the less symmetric faces above all, had not ended, and may do worse). It changed 1 of 18 barriers by over 0.03 eV (+0.12 eV), and 3 more had a value in only one of the searches. Rearranged structures are only met by chance, and it met one over 0.1 eV below the usual search's lowest in 4 of those cases. In one its lowest site was 0.1 eV (3%) lower.", "Thicker or wider slabs of this sort weren't tried with an adatom."], "meanings": "An adsorption energy is from the clean slab and the free atom, and is negative where the atom binds. A barrier for hopping is the highest saddle on the lowest route that was found from the adatom's lowest site to a copy of it, less that site's energy. A structure counts as rearranged, and not as a site, if an atom of the slab has left its place, or if the adatom lies over 2 Å below where it would touch the slab from above (by covalent radii).", "energies_eV": {"barrier for hopping, in the easiest direction": {"r²SCAN+rVV10": 0.692, "rev-vdW-DF2": 0.582, "RPBE": 0.554}, "adsorption energy": {"r²SCAN+rVV10": -4.762, "rev-vdW-DF2": -4.926, "RPBE": -4.243}}, "agreement_between_methods": ["The barrier for hopping spans 0.138 eV among these 3 methods, or 23% of their mean size.", "The adsorption energy spans 0.683 eV among these 3 methods, or 15% of their mean size.", "They agree on the sign of each energy that more than one of them gives."], "rates_per_second": {"about": "At 25, 100, 250 and 400 °C, for crossing one copy of that saddle from the site that its barrier counts from, by transition-state theory with no tunnelling or recrossing. The prefactors haven't been checked against measurements, and an error of 0.1 eV in a barrier changes a rate 49-fold at 25 °C and 5.6-fold at 400 °C.", "hopping, in the easiest direction": {"prefactor": "6.2e12, 7.8e12, 1.1e13, 1.4e13 (assumed to be kT/h, so these rates may be tenfold off or more)", "r²SCAN+rVV10": "1.2e1, 3.5e3, 2.3e6, 9.2e7", "rev-vdW-DF2": "9.0e2, 1.1e5, 2.7e7, 6.2e8", "RPBE": "2.7e3, 2.6e5, 5.0e7, 1.0e9", "fastest_over_slowest": "2.2e2, 73, 21, 11"}}, "routes_in_r²SCAN+rVV10": {"barrier for hopping, in the easiest direction": "Routes of this height span the whole plane. On the corrected potential one of them has 7 moves, of 1.1, 0.3, 0.9, 0.9, 0.3, 1.1 and 0.2 Å, and advances by (-1.9, -3.2) Å. A move of under 0.3 Å is the surface's own rearrangement, such as a dimer's flip."}, "sites_and_saddles_in_r²SCAN+rVV10": {"lowest site": {"nearest_neighbours_A": "1 Si at 1.70, 1 Si at 1.82, 1 Co at 1.84, 1 Co at 1.94", "height_over_the_clean_slab's_outermost_atom_A": -0.15, "most_displaced_atom_of_the_slab": "Si, by 0.76 Å", "adatom's_Bader_charge_e": -1.96, "adatom's_Hirshfeld_moment_muB": 0.0, "change_in_the_work_function_eV": -0.2, "atoms_around_the_adatom_A": "N 0.00 0.00 0.00; Si 1.06 1.21 0.56; Si -1.13 -0.53 -1.32; Co 0.86 -1.55 -0.47; Co -0.97 1.63 -0.42; Si -1.12 -2.74 0.13; Si -2.99 0.56 0.13; Si 2.77 -0.44 -1.32; Si 0.90 2.82 -1.35; Si 0.87 -1.58 -2.80; Co 2.84 1.73 -0.49; Co -2.92 -1.58 -0.55; Si -1.01 1.67 -2.79; Co -1.00 -0.49 -3.58; Si 2.73 -2.71 0.11; Si -1.01 3.85 0.14; Si 0.88 -3.71 -1.31; Si -2.83 2.74 -1.31"}, "saddle of the hop": {"energy_over_the_lowest_site_eV": 0.692, "nearest_neighbours_A": "1 Si at 1.74, 1 Si at 1.78, 1 Co at 1.80", "height_over_the_clean_slab's_outermost_atom_A": -0.17, "most_displaced_atom_of_the_slab": "Co, by 0.50 Å", "adatom's_Bader_charge_e": -1.91, "adatom's_Hirshfeld_moment_muB": 0.0, "change_in_the_work_function_eV": -0.28, "adatom's_rough_share_of_the_motion_along_the_path": 0.3, "atoms_around_the_adatom_A": "N 0.00 0.00 0.00; Si 0.74 1.52 0.39; Si -1.29 0.06 -1.22; Co 1.01 -1.43 -0.42; Co -1.22 2.33 -0.46; Si -1.52 -2.26 0.33; Si 2.65 0.02 -1.27; Si 0.75 -1.11 -2.80; Co -3.10 -1.01 -0.48; Si -3.10 1.21 0.15; Co 2.60 2.20 -0.47; Si 0.70 3.31 -1.36; Co -1.13 0.01 -3.49; Si 2.97 -2.16 0.37; Si 0.63 -3.34 -1.44; Si -1.18 2.22 -2.76"}}, "clean_surface": {"work_function_eV": {"r²SCAN+rVV10": 5.36, "rev-vdW-DF2": 5.28, "RPBE": 5.04}}, "free_atom": {"moment_muB": {"r²SCAN+rVV10": 3.0, "rev-vdW-DF2": 3.0, "RPBE": 3.0}}, "run_times": ["r²SCAN+rVV10 relaxation of a clean slab (81 atoms): 831 s on 16 vCPUs (AMD EPYC).", "search for sites and paths on the learned potential PET-OMat-S v1.0.0 (82 atoms): 530 s on 8 vCPUs (AMD EPYC).", "r²SCAN+rVV10 single points that steer the search in the DFT code, 7 runs (82 atoms): 9 to 24 s each on one H100.", "search for sites and paths on the learned potential PET-OMAD-S v1.0.0, corrected to the DFT points so far, 2 runs (82 atoms): 567 to 797 s each on 8 vCPUs (AMD EPYC).", "search for sites and paths on the learned potential PET-OMAD-S v1.0.0, corrected to the DFT points so far, 2 runs (82 atoms): 252 to 414 s each on 16 vCPUs (AMD EPYC, Intel Xeon).", "r²SCAN+rVV10 points that settle a minimum, and its search for lower states, in the DFT code (82 atoms): 41 s on one H100.", "r²SCAN+rVV10 points that settle a saddle, and its search for lower states, in the DFT code, 5 runs (82 atoms): 46 to 60 s each on one H100.", "r²SCAN+rVV10 single point of a clean slab, with the search for lower states, in the DFT code (81 atoms): 349 s on 16 vCPUs (AMD EPYC).", "r²SCAN+rVV10 states of a free atom in the DFT code (1 atoms): 41 s on 8 vCPUs (AMD EPYC).", "rev-vdW-DF2 relaxation of a clean slab, 2 runs (81 atoms): 42 to 301 s each on 16 vCPUs (AMD EPYC).", "rev-vdW-DF2 single point of a clean slab, with the search for lower states, in the DFT code (81 atoms): 19 s on one H100.", "rev-vdW-DF2 states of a free atom in the DFT code (1 atoms): 34 s on 8 vCPUs (AMD EPYC).", "rev-vdW-DF2 points that settle a minimum, and its search for lower states, in the DFT code (82 atoms): 30 s on one H100.", "rev-vdW-DF2 points that settle a saddle, and its search for lower states, in the DFT code, 3 runs (82 atoms): 43 to 48 s each on one H100.", "RPBE relaxation of a clean slab, 2 runs (81 atoms): 31 to 265 s each on 16 vCPUs (AMD EPYC, Intel Xeon).", "RPBE single point of a clean slab, with the search for lower states, in the DFT code (81 atoms): 18 s on one H100.", "RPBE states of a free atom in the DFT code (1 atoms): 16 s on 8 vCPUs (AMD EPYC).", "RPBE points that settle a minimum, and its search for lower states, in the DFT code (82 atoms): 43 s on one H100.", "RPBE points that settle a saddle, and its search for lower states, in the DFT code, 3 runs (82 atoms): 35 to 52 s each on one H100."]}